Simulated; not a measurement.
{"formula": "Cs2AgInCl6", "space_group": "Fm-3m", "property": "relaxed structure and ground state", "method": {"name": "BEEF-vdW", "program": "VASP 6.6.1", "in_general": "The crystal is relaxed with density functional theory in VASP, a plane-wave PAW code, using BEEF-vdW, a nonlocal van der Waals functional that was trained on molecules, solids and surfaces, with spin. DFT starts from a learned potential's guess (PET-MAD or PET-OMat) where that lies near the starting structure, and from the starting structure too where the guess goes far. A few collinear magnetic orders are tried wherever a moment survives, and the relaxation keeps the starting symmetry unless such an order lowers it. All this is at 0 K, for perfectly ordered crystals, without zero-point energy, spin–orbit coupling or a Hubbard U. VASP gives the energies, forces and stresses, and our own optimiser moves the atoms and the cell, with the stress corrected for the finite cutoff."}, "structure": {"cell": {"a": 10.808}, "sites": [["Cs", "8c", 0.25, 0.25, 0.25], ["Ag", "4a", 0, 0, 0], ["In", "4b", 0.5, 0.5, 0.5], ["Cl", "24e", 0.2612, 0, 0]], "relaxed_in": "BEEF-vdW", "starting_structure": "a measured one from the Crystallography Open Database", "before_relaxation": {"space_group": "Fm-3m", "cell": {"a": 10.469}, "sites": [["Cs", "8c", 0.25, 0.25, 0.25], ["Ag", "4a", 0, 0, 0], ["In", "4b", 0.5, 0.5, 0.5], ["Cl", "24e", 0.2602, 0, 0]]}}, "values": {"volume_Å3_per_atom": 31.57, "density_g_per_cm3": 3.69, "formation_energy_eV_per_atom": -1.556, "band_gap_eV": 1.34, "least_direct_gap_eV": 1.34, "magnetic_order": "none"}, "measured": ["Measured at 213 K: a = 10.469 Å (Tran et al., Materials Horizons, 2017; COD 1546186). The relaxed volume is 10.0% larger. In the measured cell, the relaxed fractional coordinates put every atom within 0.01 Å of its measured place."], "notes_on_the_results": {"notes": ["Relaxed Cs₂AgInCl₆: space group Fm-3m, 10 atoms in the primitive cell, 31.57 Å³ per atom, 3.69 g/cm³", "Neighbours: Cs has 12 Cl at 3.82 Å [CsCl₁₂ cuboctahedron]. Ag has 6 Cl at 2.82 Å [AgCl₆ octahedron]. In has 6 Cl at 2.58 Å [InCl₆ octahedron]. Cl has 1 In at 2.58 Å, 1 Ag at 2.82 Å (In–Cl–Ag 180°) and 4 Cs at 3.82 Å.", "Formation energy: −1.556 eV per atom, from bcc Cs (space group Im-3m), fcc Ag (space group Fm-3m), tetragonal In (space group I4/mmm) and Cl₂ molecules.", "Magnetism: no moments survive from a start with parallel spins.", "Band gap (BEEF-vdW): 1.34 eV, direct, at Γ."]}, "run_times": {"this_calculation": ["VASP, BEEF-vdW single point, 2 runs (10 atoms): 35 s (16 k-points, spin-polarised, light settings) and 55 s (4×4×4 k-mesh) on 16 vCPUs.", "The learned potential PET-OMat, finite-difference Hessian to precondition DFT's relaxation (10 atoms): 11 s on 4 vCPUs (Intel Xeon).", "VASP, BEEF-vdW relaxation (10 atoms, 16 k-points, 3 steps): 80 s on 16 vCPUs (Intel Xeon).", "VASP, BEEF-vdW single point with band energies (10 atoms, 3×3×3 k-mesh, bands at 22 k-points): 88 s on 16 vCPUs (AMD EPYC).", "Together these used 70 vCPU-minutes."]}}